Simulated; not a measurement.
{"formula": "ZnV3O8", "space_group": "P1", "property": "magnetic ground state among collinear orders", "method": {"name": "r²SCAN", "program": "dft", "known_error": "On insulators without a U in our tests, it told rightly whether a magnet has a net moment or is an antiferromagnet in 124 of 135, missed measured ordered moments by 0.4 μB on average, and gave an order to 9 of 22 that really have none. Its competing phases and elements may have used any of our builds. Put on one zero, their energies agreed within 0.13 meV per atom in nine of ten, but about one magnetic run in fifty ended in another state."}, "notes": ["The moments are spins alone, and a site's is that within a sphere whose radius is about 0.4 of its atom's shortest bond.", "A label such as V3 counts that element's sites, in the structure's order."], "caution": "Some of these results are doubtful; see the notes after them.", "structure": {"cell": {"a": 3.725, "b": 6.29, "c": 6.398, "alpha": 105.32, "beta": 90.19, "gamma": 107.17}, "sites": [["Zn", "1a", 0, 0, 0], ["V", "1a", 0.609, 0.2014, 0.4161], ["V", "1a", 0.6525, 0.4091, 0.9942], ["V", "1a", 0.9133, 0.8032, 0.4227], ["O", "1a", 0.0692, 0.1219, 0.3717], ["O", "1a", 0.1947, 0.3777, 0.9921], ["O", "1a", 0.4457, 0.8724, 0.3899], ["O", "1a", 0.5641, 0.1181, 0.0698], ["O", "1a", 0.6665, 0.319, 0.6932], ["O", "1a", 0.7511, 0.4956, 0.3441], ["O", "1a", 0.8537, 0.7007, 0.065], ["O", "1a", 0.9439, 0.8632, 0.685]], "relaxed_in": "r²SCAN", "starting_structure": "a calculated one from the Alexandria database"}, "values": {"magnetic_order": "ferromagnetic", "kind_of_order_is_decided_in_this_method": true, "net_moment_μB_per_formula_unit": 1.0, "magnetisation_T": 0.085, "site_moments_μB": {"V3": 0.19, "V1": 0.63, "O6": -0.06, "O5": -0.06}, "list_of_orders_from_another_structure_or_filling": [{"order": "parallel spins", "energy_meV_per_magnetic_atom": 0}, {"order": "spins opposed in none of the V1–V1 pairs at 3.64 Å, none at 6.29 Å and all at 6.50 Å", "energy_meV_per_magnetic_atom": 2.5}, {"order": "spins opposed in none of the V1–V1 pairs at 3.64 Å, all at 6.29 Å and none at 6.50 Å", "energy_meV_per_magnetic_atom": 7.5}, {"order": "spins opposed in none of the V1–V1 pairs at 3.64 Å, all at 6.29 Å and all at 6.50 Å", "energy_meV_per_magnetic_atom": 9.3}, {"order": "spins opposed in all of the V1–V1 pairs at 3.64 Å, half at 6.29 Å and all at 6.50 Å (0.5 μB on V)", "energy_meV_per_magnetic_atom": 38}]}, "ground_state": {"method": "r²SCAN", "program": "dft", "energy_above_hull_meV_per_atom": 57}, "notes_on_the_results": {"notes": ["By their coarse meshes of k-points, the list's energies can be several meV off.", "The runs in the list of orders had another structure, spin state or filling of the orbitals than the ground state, so their energies don't measure the coupling of its spins.", "The crystal's relaxation began in space group Cm with 12 atoms in the primitive cell, and didn't keep that symmetry.", "Another structure of this formula, a measured one (COD 1525827) in space group Iba2, lies 52 meV per atom below the crystal.", "The pairs that O bridges at over 140° are V–O–V at 3.61 Å (151°) and 3.72 Å (149 to 151°).", "This is the lowest state found from eight collinear starts. The list's distances and energies, per magnetic atom, are from rougher runs with fewer k-points, on the structure to which parallel spins first relaxed. With the two compared states relaxed and with the full k-points, the best other state (spins opposed in all of the pairs at 3.64 Å, half at 6.29 Å and none at 6.50 Å) lies 15.2 meV per magnetic atom higher. The list leaves out further states, from +22 up. The atoms that count as magnetic here are 1/3 of the V.", "Parallel spins gain 76 meV per magnetic atom by a distortion that changes the crystal's symmetry, to which an opposed order led.", "Another order, which lay 2.5 meV per magnetic atom above parallel spins in the rougher runs, has no final run on this state's structure. So their lead may be smaller.", "Without a U, the gap in r²SCAN of a compound with moments on an open d shell can be several times too narrow."]}}